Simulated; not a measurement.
{"formula": "BaV6S8", "space_group": "R-3", "property": "altermagnetism and spin splitting", "method": {"name": "r²SCAN", "program": "dft", "known_error": "Its classing of a given order agreed with a second analysis for all 137 antiferromagnets in our tests, so it is as sure as the calculated order and structure."}, "notes": ["In the calculated order, spins are opposed in half of the V–V pairs at 2.91 Å and in all at 3.16 Å. The real crystal's pattern can be another.", "The remaining notes are on the crystal's structure and ground state.", "Without a U, r²SCAN can turn an insulating sulfide or selenide with moments into a metal, as r²SCAN did GaV₄S₈ in our tests, though most such metals had no gap in HSE06 either.", "r²SCAN can give a metal moments that are too large, or that the real one lacks, and can choose the wrong order.", "r²SCAN's large moments on V made several metals' volumes over 5% too large in our tests."], "values": {"is_altermagnet": false, "largest_spin_moment_within_a_sphere_μB": 1.58}, "structure": {"cell": {"a": 9.323, "c": 11.518}, "sites": [["Ba", "3a", 0, 0, 0], ["V", "18f", 0.013, 0.1861, 0.3967], ["S", "6c", 0, 0, 0.2581], ["S", "18f", 0.0229, 0.3088, 0.5862]], "relaxed_in": "r²SCAN", "starting_structure": "a calculated one from the Alexandria database"}, "ground_state": {"method": "r²SCAN", "program": "dft", "energy_above_hull_meV_per_atom": 115, "magnetic_order": "antiferromagnetic"}, "notes_on_the_results": {"notes": ["It isn't an altermagnet, since an inversion takes one spin's atoms to the other's, which makes the two spins' bands the same at every k-point. None of the orders that were searched is one."]}}